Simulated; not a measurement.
{"formula": "MgO", "space_group": "Fm-3m", "property": "the optical frequencies, with the atoms that move in each", "method": {"name": "lattice dynamics at Γ, starting from the crystal as relaxed in rVV10", "program": "VASP 6.6.1", "run_in": "rVV10", "as_run": ["VASP calculated the vibrations at Γ from displacements in rVV10, for the relaxed crystal."], "in_general": "The harmonic frequencies at the zone centre of the primitive cell are calculated in the ground state's own method and magnetic order, for a metal or an insulator. They leave out the longitudinal shift, anharmonicity and the rest of the zone, so they can't show that a crystal is stable. Against 15 or more crystals' measurements, r²SCAN's and HSE06's highest frequency was typically 2 or 3% off, more if soft. Our DFT code gives the force constants, or VASP the forces on displaced atoms, from which our own scripts take them. The scripts impose the crystal's symmetry and the acoustic sum rule, and find the modes."}, "notes": ["VASP calculated the vibrations at Γ from displacements in rVV10, for the relaxed crystal."], "structure": {"cell": {"a": 4.254}, "sites": [["Mg", "4a", 0, 0, 0], ["O", "4b", 0.5, 0.5, 0.5]], "relaxed_in": "rVV10", "starting_structure": "a measured one from the Crystallography Open Database"}, "values": {"lowest_optical_vibration_at_Γ_in_cm⁻¹": 369, "highest_vibration_at_Γ_without_the_longitudinal_shift_in_cm⁻¹": 369}, "notes_on_the_results": {"notes": ["Optical vibrations at Γ in cm⁻¹: 369 (×3). Its kinetic energy is 60% O and 40% Mg. In a polar crystal these are the transverse frequencies.", "Each element's frequency in cm⁻¹, if one of its atoms moved in every primitive cell, all in step, with the other atoms held, as a root mean square over sites and directions: Mg 233 and O 287. That leaves out the forces between an atom and its own copies, the nearest 3.0 Å away, so an atom that moved alone could be far faster. The root mean square of all the frequencies at Γ, with the three acoustic ones as zero, is 261 cm⁻¹."]}, "run_times": {"this_calculation": ["VASP, rVV10 forces in one displaced cell for Γ phonons, 2 runs (2 atoms, 432 k-points): 13 to 14 s each on 16 vCPUs (Intel Xeon)."]}}